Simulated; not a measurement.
{"property": "capture of carriers at a defect's level", "host": "monoclinic HfO₂", "formula": "HfO2", "space_group": "P2_1/c", "defect": "C on a site of O next to an interstitial F", "symbol": "C_O–F_i", "level": "(+1/0)", "lies_on": "site 2 of O's 2 kinds (3 Hf at a mean 2.08 Å in the crystal)", "series": ["Capture at the levels of C_O–F_i in monoclinic HfO₂", "Capture at the (+1/0) level of C_O in monoclinic HfO₂, alone and with a neighbouring defect", "Capture at the (+1/0) level of F_i in monoclinic HfO₂, alone and with a neighbouring defect"], "method": "Every value is calculated by DFT, and not measured, in our plane-wave PAW DFT code. Each is under its method's name: the screened hybrid HSE06; DD-r²SCAN, which is r²SCAN with a share of 1/ε∞ = 0.22 of unscreened exact exchange; the middle-range hybrid HISS; or plain r²SCAN, whose gap is too narrow. The cell has 144 sites, on r²SCAN's lattice, with one mean-value k-point and smooth cutoffs centred on 510 eV (HSE06 and HISS) and 570 eV (DD-r²SCAN and r²SCAN). Each charge's start came from a search of many sites, shapes and spins in r²SCAN and HSE06, on an earlier build. HSE06 relaxed those starts. To find two states that a downhill path joins, one charge's structure is then given the other charge and relaxed. Each method relaxed both states at those spins, and followed each along the line through the minima, with closed shells kept unpolarised. Lower electronic states were searched for at both minima's structures, and not at the other points. The points take a looser SCF tolerance than the default, which moved a test's energy by under 0.2 meV. Where the carrier leaves its orbital on the defect, the difference of the two curves is extended as a straight line. Levels have Kumagai and Oba's correction (Phys. Rev. B 89, 195205), and count from that method's own band edges. The ions beyond the cell are added, as a second vibration that a point charge displaces, to the relaxation energies, Huang–Rhys factors, light, barriers and cross-sections. Cross-sections follow Alkauskas, Yan and Van de Walle (Phys. Rev. B 90, 075202), on each method's anharmonic curves. All take HSE06's electron–phonon coupling with the bands within 26 meV of the edge, uncorrected for the cell's charge, and a point charge's Sommerfeld factor at HSE06's harmonic mean mass. That analysis is by our own code. There is no spin–orbit coupling, dispersion term, vibrational entropy or narrowing of the gap by vibrations.", "lab_check": {"result": "This kind missed most of the marks that were set before it was compared with measurements. Only its levels passed. The figures are HSE06's, mostly for Si, Ge and GaN, and no gate oxide or silicon nitride was checked.", "levels": "Passed in HSE06 and DD-r²SCAN, and missed in the other two. 55 of 57 were found, and missed by 0.13 eV on average (10% of the gap), and by up to 0.67. DD-r²SCAN's missed by 0.13, HISS's by 0.18 and r²SCAN's by 0.28. Differences within a host missed by 0.14 eV, which is 90% of their mean size, though those over 0.2 eV had the right sign in 93% of pairs. The only three in oxides (Ga₂O₃ and ZnO) were all about 0.4 eV too shallow (34 to 71% of their depth). HSE06's gaps of GaN and AlN are 8% too narrow, and the other hybrids' 5 to 16% too wide. Oxides' gaps may be further off.", "relaxation_energies": "Missed. 20 were too large by 0.17 eV on average (53% of the measured mean), as an offset and not a factor, and the other hybrids' were larger still. In GaN about 0.07 eV of that comes from how the measured ones are defined. Changes within a host were good to 28%, and those over 0.1 eV had the right sign in 96% of pairs. Ten phonon energies were 37% too low, largely as they leave out the ions beyond the cell.", "light": "Missed. All 16 energies were too low, by 0.45 eV on average (17%; DD-r²SCAN's missed by 12% and HISS's by 11%) and by up to 1.3 in ZnO, though changes over 0.2 eV within a host all had the right sign. Ten widths in GaN were within 11% on average, but their order was unreliable.", "cross_sections": "Missed badly. 30 of 44 got a value. The 16 that release under three times their relaxation energy were off by a median factor of 10, and by up to 10⁵. The other 14 were off by a median factor of about 6,000, and by up to 10¹⁰ or more, nearly all too low, as were all 7 at attractive centres.", "barriers": "Missed. The cross-sections' own had a value for only 11, which missed by 0.02 eV on average, or as much as their size. Of the 16 classical barriers on the curves, 8 were under 0.1 eV, and the rest were 0.12 to 2.3 eV. So a high barrier or a small cross-section here doesn't show that the real capture is slow."}, "known_error": "A random sample, of 69 levels of 25 defects, was repeated in HSE06 in a cell about twice as large, at one k-point. In gaps over 2 eV the levels moved by 0.3% of the gap on average, the relaxation energies by 1.5% of their mean and the barriers by 5% of theirs. In narrower gaps those were 1.3%, 7% and 27%, the last mostly in a few cases. Cross-sections typically moved under twofold, but at worst by over 10⁵ (in Ge). By the later, fuller set of those repeats, about one in nine distances between the minima, and one in seven Huang–Rhys factors, moved by 10% or more. Searching 26 crossings in all coordinates changed their barriers by about 20% of their mean, and lowered 5 by over 0.1 eV. In a small cell, VASP's HSE06 repeated 172 sums of the two relaxation energies to 0.3% of their mean in the wider gaps, and to 0.5% in the narrower. In one more it ended in another electronic state, and was 55% higher. A barrier that rests on an extended curve is rough. Searching 61 defects again, with three times the random moves, found a lower state at 7 of their 183 stable charges (4%).", "definitions": "Q is the mass-weighted distance along the straight line from the higher charge's minimum (x = 0) to the lower's (x = 1). A charge's relaxation energy is its energy at the other's structure above its own minimum. Its phonon energy is from the cell's curvature along Q about that minimum, and its Huang–Rhys factor counts the phonons in its relaxation. A barrier on the curves is the least classical energy at which the two states meet, with the carrier at its band's edge. Tunnelling or a crossing off the line can make a real activation energy far lower, and a repulsive centre's field adds to it. Marcus's is (released − λ)²/4λ, for the mean relaxation energy λ, where the two are within twofold. A capture is inverted if it releases more than the final charge's relaxation energy. Light's energies are vertical ones, between the level and that band's edge. They're given where they lie in the gap and both charges keep the carrier on the defect, and don't show that it glows. A width is at half height, for a Gaussian. It takes one vibration along the line for all those in the cell, and so is narrower than they would give wherever soft and stiff ones both take part. A cross-section is for direct capture by many phonons alone, into one final structure, and is the coefficient over √(3kT/m), with the density-of-states mass. It leaves out capture through excited or hydrogen-like states, other vibrations, Auger capture and light, so a real one can be far larger. The carrier is taken to be in its band, though many oxides trap holes by themselves. A host's atom between the sites, with an empty site beside it, has sometimes just swung aside by about 1 Å, with its bonds whole. A small v is a vacancy.", "notes_with_values_in_HSE06_unless_they_name_another_method": ["In this host HSE06 traps a hole with no defect, about 0.11 eV from its band's edge. So a defect binds one only by as much as its level is deeper than that.", "Some of these results are doubtful; see the notes after them."], "band_gap_eV": {"HSE06": 5.72, "DD-r²SCAN": 6.58, "HISS": 6.58, "r²SCAN": 4.59}, "level_above_valence_band_eV": {"HSE06": 3.21, "DD-r²SCAN": 3.73, "HISS": 3.88, "r²SCAN": 2.46}, "distance_between_the_minima_u½Å": {"HSE06": 3.53, "DD-r²SCAN": 3.62, "HISS": 3.62, "r²SCAN": 3.5}, "longest_move_of_an_atom_Å": {"HSE06": 0.27, "DD-r²SCAN": 0.29, "HISS": 0.29, "r²SCAN": 0.27}, "part_of_each_relaxation_energy_from_ions_beyond_the_cell_eV": 0.28, "states": [{"charge": 1, "net_spin_μB": 2, "structure_in_HSE06": "One F lies 0.76 Å from a 3-fold site of O, with 3 Hf at 2.18 to 2.51 Å, 5 O at 2.48 to 2.72 Å and 1 C at 2.49 Å. One C lies between the sites, with 1 O at 1.33 Å and 3 Hf at 2.30 to 2.53 Å. Those two atoms are 2.49 Å apart.", "relaxation_energy_eV": {"HSE06": 1.36, "DD-r²SCAN": 1.42, "HISS": 1.48, "r²SCAN": 1.28}, "phonon_energy_meV": {"HSE06": 26, "DD-r²SCAN": 26, "HISS": 27, "r²SCAN": 25}, "Huang_Rhys_factor": {"HSE06": 45.0, "DD-r²SCAN": 47.0, "HISS": 49.0, "r²SCAN": 43.0}}, {"charge": 0, "net_spin_μB": 1, "structure_in_HSE06": "One F lies 0.76 Å from a 3-fold site of O, with 3 Hf at 2.17 to 2.45 Å, 5 O at 2.48 to 2.71 Å and 1 C at 2.54 Å. One C lies between the sites, with 1 O at 1.44 Å and 3 Hf at 2.21 to 2.52 Å. Those two atoms are 2.54 Å apart.", "relaxation_energy_eV": {"HSE06": 1.35, "DD-r²SCAN": 1.41, "HISS": 1.48, "r²SCAN": 1.26}, "phonon_energy_meV": {"HSE06": 30, "DD-r²SCAN": 31, "HISS": 32, "r²SCAN": 29}, "Huang_Rhys_factor": {"HSE06": 39.0, "DD-r²SCAN": 40.0, "HISS": 41.0, "r²SCAN": 37.0}}], "electron_capture": {"reaction": "C_O–F_i(+1) + e⁻ → C_O–F_i(0)", "centre": "attractive", "energy_released_eV": {"HSE06": 2.51, "DD-r²SCAN": 2.85, "HISS": 2.7, "r²SCAN": 2.12}, "Marcus's_barrier_eV": {"HSE06": 0.24, "DD-r²SCAN": 0.36, "HISS": 0.25, "r²SCAN": 0.14}, "emitted_light_eV": {"HSE06": 1.16, "DD-r²SCAN": 1.44, "HISS": 1.22, "r²SCAN": 0.86}, "its_width_at_0_K_eV": {"HSE06": 0.51, "DD-r²SCAN": 0.51, "HISS": 0.52, "r²SCAN": 0.49}, "absorbed_light_that_frees_the_carrier_eV": {"HSE06": 3.87, "DD-r²SCAN": 4.27, "HISS": 4.18, "r²SCAN": 3.41}, "doubts_on_the_cross_section": "An attractive centre often captures much faster through its hydrogen-like states.", "direct_multiphonon_cross_section_at_300_K_cm²": {"HSE06": 3.6e-18, "DD-r²SCAN": 6.8e-20, "HISS": 2.3e-18, "r²SCAN": 8.3e-17}, "its_range_among_the_hybrids_in_decades": 1.7, "in_HSE06": {"coupling_eV_per_u½Å": 0.0054, "coupling_taken_at": "C_O–F_i(0)", "Sommerfeld_factor_at_300_K": 10.0, "coefficient_at_300_K_cm³_per_s": 3.4e-11, "cross_section_cm²": {"150 K": 1.2e-18, "450 K": 1.1e-17}, "its_activation_energy_near_300_K_eV": 0.06}}, "hole_capture": {"reaction": "C_O–F_i(0) + h⁺ → C_O–F_i(+1)", "centre": "neutral", "energy_released_eV": {"HSE06": 3.21, "DD-r²SCAN": 3.73, "HISS": 3.88, "r²SCAN": 2.46}, "Marcus's_barrier_eV": {"HSE06": 0.64, "DD-r²SCAN": 0.95, "HISS": 0.97, "r²SCAN": 0.28}, "emitted_light_eV": {"HSE06": 1.85, "DD-r²SCAN": 2.31, "HISS": 2.39, "r²SCAN": 1.18}, "its_width_at_0_K_eV": {"HSE06": 0.54, "DD-r²SCAN": 0.54, "HISS": 0.56, "r²SCAN": 0.52}, "absorbed_light_that_frees_the_carrier_eV": {"HSE06": 4.56, "DD-r²SCAN": 5.14, "HISS": 5.35, "r²SCAN": 3.72}, "direct_multiphonon_cross_section_at_300_K_cm²": {"HSE06": 1.4e-22, "DD-r²SCAN": "under 1e-24", "HISS": "under 1e-24", "r²SCAN": 1.6e-18}, "in_HSE06": {"coupling_eV_per_u½Å": 0.011, "coupling_taken_at": "C_O–F_i(+1)", "Sommerfeld_factor_at_300_K": 1.0, "coefficient_at_300_K_cm³_per_s": 9.6e-16, "cross_section_cm²": {"150 K": 1.1e-23, "450 K": 1.9e-21}, "its_activation_energy_near_300_K_eV": 0.14}}, "agreement_between_methods": {"the_level_lies": {"in the gap's upper half": "HSE06, DD-r²SCAN, HISS and r²SCAN"}, "the_lower_barrier_on_the_curves_is": {"the electron's": "HSE06, DD-r²SCAN, HISS and r²SCAN"}, "the_electron's_capture_is": {"inverted": "HSE06, DD-r²SCAN, HISS and r²SCAN"}, "the_hole's_capture_is": {"inverted": "HSE06, DD-r²SCAN, HISS and r²SCAN"}, "range_of_λ_among_the_hybrids_as_percent_of_its_mean": 9}, "atoms_in_HSE06": {"orbital_that_takes_the_carrier": "By Löwdin's projections at x = 0.5 and one k-point, which can make like atoms differ, it has 49% on C1 (mostly p), 13% on Hf4 (mostly d), 11% on Hf3 (mostly d) and 7% on O1 (mostly p), and 1% on the half of the atoms that is furthest from the defect.", "bonds_and_near_distances_that_change_most_Å_from_+1_to_0": ["Hf4–C1 2.527 → 2.215", "Hf3–O1 2.327 → 2.159", "Hf4–O10 2.075 → 2.235", "O1–C1 1.332 → 1.436", "Hf1–C1 2.425 → 2.524", "O9–Hf3 2.052 → 2.123"], "columns": "atom | place at x = 0, in Å from the defect's middle | move to x = 1, in Å | moments at x = 0 and 1, in μB | Bader charges likewise", "nearest_atoms": ["F1 | -0.23 -0.79 0.93 | -0.02 -0.01 -0.01 | 0.03 0.02 | -0.82 -0.83", "C1 | 0.23 0.79 -0.93 | 0.14 -0.03 -0.06 | 1.03 0.54 | -0.01 -0.55", "O1 | 0.56 0.55 -2.20 | 0.03 -0.23 -0.14 | 0.27 0.12 | -1.33 -1.25", "Hf1 | -1.10 1.21 1.05 | 0.02 -0.01 -0.03 | 0.04 0.03 | 2.77 2.77", "Hf2 | 1.83 -1.48 0.69 | 0.01 0.00 -0.02 | 0.03 0.04 | 2.78 2.77", "Hf3 | -0.84 -1.16 -1.48 | 0.04 0.09 0.02 | 0.17 0.07 | 2.70 2.66", "O2 | 0.69 -3.06 1.33 | 0.00 0.01 0.02 | 0.00 0.00 | -1.35 -1.35", "O3 | -0.41 0.59 3.02 | 0.01 -0.01 -0.02 | 0.00 0.00 | -1.35 -1.35", "Hf4 | 2.37 1.67 -1.95 | -0.16 -0.08 0.05 | 0.09 0.01 | 2.73 2.67", "O4 | 1.13 3.19 -1.30 | 0.04 0.13 -0.04 | 0.05 0.02 | -1.35 -1.35", "O6 | -1.79 -2.59 -0.32 | -0.01 0.01 0.00 | 0.00 0.00 | -1.39 -1.40"]}, "curves_in_HSE06": {"columns": "x | Q in u½Å | the cell's energy in eV above its own minimum, of C_O–F_i(+1) | of C_O–F_i(0). Brackets mark a point that the curve leaves out, as one charge's electrons are changing their state there or before it, and a dash one that wasn't obtained.", "points": ["-1.57 | -5.55 | 2.627 | –", "-1.18 | -4.15 | 1.417 | (3.822)", "-0.78 | -2.74 | 0.604 | 2.829", "-0.37 | -1.30 | 0.136 | 1.831", "0.00 | 0.00 | 0.000 | 1.064", "0.25 | 0.88 | 0.064 | 0.636", "0.50 | 1.77 | 0.259 | 0.300", "0.75 | 2.65 | 0.595 | 0.080", "1.00 | 3.53 | 1.080 | 0.000", "1.34 | 4.72 | 1.989 | 0.167", "1.63 | 5.75 | 3.040 | 0.627", "1.91 | 6.76 | 4.330 | 1.429", "2.20 | 7.76 | (5.814) | 2.633"]}, "host_crystal": {"primitive_cell_Å": ["5.1136 0.0000 -0.0068", "0.0000 5.1816 0.0000", "-0.8647 0.0000 5.2237"], "supercell_matrix": [[-1, 2, -1], [1, 2, 1], [2, -1, -1]], "nearest_image_Å": 12.4, "means_over_directions_in_r²SCAN": {"optical_permittivity": 4.55, "static_permittivity": 17.6, "mean_longitudinal_optical_phonon_meV": 83}, "masses_of_one_band_and_valley_in_HSE06": {"electron": {"density_of_states": 1.6, "harmonic_mean": 1.3}, "hole": {"density_of_states": 3.1, "harmonic_mean": 2.7}}}, "notes_on_the_results": {"notes_with_values_in_HSE06_unless_they_name_another_method": ["In C_O–F_i(+1), C has left its site.", "The search for starts, in HSE06 or r²SCAN, met a state well under its own lowest C_O–F_i(+1), at this charge or another, in which the host had rearranged further or another defect had formed. That state wasn't taken as a start.", "In C_O–F_i(0), C has left its site.", "The search for starts, in HSE06 or r²SCAN, met a state well under its own lowest C_O–F_i(0), at this charge or another, in which the host had rearranged further or another defect had formed. That state wasn't taken as a start."]}, "run_times": ["HSE06 relaxation and search for lower electronic states in our DFT code, 3 runs (145 atoms): 38 to 45 s each on one H100.", "HSE06 in our DFT code: both charges' relaxations, the points of both curves, and the searches for lower electronic states (145 atoms): 311 s on one H100.", "HSE06 relaxation of the perfect supercell, and band edges in the primitive cell, in our DFT code (144 atoms): 19 s on one H200.", "HSE06 electron–phonon couplings with the band edges in our DFT code (145 atoms): 209 s on one H100.", "DD-r²SCAN in our DFT code: both charges' relaxations, the points of both curves, and the searches for lower electronic states (145 atoms): 569 s on one H100.", "DD-r²SCAN relaxation of the perfect supercell, and band edges in the primitive cell, in our DFT code (144 atoms): 26 s on one H200.", "HISS in our DFT code: both charges' relaxations, the points of both curves, and the searches for lower electronic states (145 atoms): 457 s on one H100.", "HISS relaxation of the perfect supercell, and band edges in the primitive cell, in our DFT code (144 atoms): 49 s on one H200.", "r²SCAN in our DFT code: both charges' relaxations, the points of both curves, and the searches for lower electronic states (145 atoms): 2,125 s on 32 vCPUs (AMD EPYC 9755).", "r²SCAN relaxation of the perfect supercell, and band edges in the primitive cell, in our DFT code (144 atoms): 21 s on 32 vCPUs (AMD EPYC)."]}